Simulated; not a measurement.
{"material": "amorphous Tm₂O₃ on monolayer MoSe₂", "family": "amorphous insulators on monolayer channels", "design": {"channel": "MoSe2", "host": "Tm", "guest": null, "share": 0.4, "nitrogen": 0}, "what": "one periodic stack of amorphous Tm₂O₃ and monolayer MoSe₂, with two interfaces", "formula": "Mo12Tm46H8O73Se24", "method": "A stack is periodic, with one perfect trigonal prismatic sheet of 12 formula units between the two faces of a film of the insulator. The film was melted and quenched alone by the learned potential PET-MAD, with every mass set to 25 u, and four hydrogens on each face, which extra anions balance (two H₂O in an oxide). Restraints kept it within 21 Å, the anions apart, and each hydrogen on an anion near its face. That potential, with D3's dispersion, laid the sheet on the film and set the stack's height. Then r²SCAN+rVV10 relaxed its atoms for up to about eight steps at Γ, and r²SCAN at one other k-point lined up the sheet and the film's middle by the potentials at their atoms. The insulator's edges are medians over 6 cells of the glass alone, which PET-MAD quenched and r²SCAN relaxed. They are from PBE0 with 1/ε∞ of exact exchange, in one snapshot of PET-MAD's zero-point and 300 K vibrations. The sheet is cut from the 2H crystal, as r²SCAN+rVV10 relaxes that. Its edges are the free sheet's in HSE06, each moved as spin–orbit coupling moves r²SCAN's. The code is our DFT code, but for the crystal, the spin–orbit shifts and the glass's ε∞, which are VASP's.", "check_against_measurements": {"summary": "This method failed its check, against 20 barriers for holes by photoemission on MoS₂ and WS₂ of one or more layers. A change of insulator was 1.31 eV off (root mean square), where 0.5 was allowed and predicting no change gives 1.28. The values were 1.0 eV off, and the worst, one each of TiO₂ and ZnO, 2.5 eV. Three changes of channel on silica were 0.95 eV off, against 0.57. Six conduction edges by internal photoemission were from 0.4 eV too low to 1.4 eV too high. These figures are from before hydrogen was tethered to the anions in the melt. The channel's gap, which the barrier for electrons subtracts, is unchecked, as are the density, the permittivity and the bonds.", "properties": {}}, "known_limit": "Where our DFT code holds a lanthanide's 4f shell in the core, it uses pslibrary's PAW files with an added f projector. That projector was set by agreement with VASP, so a repeat in VASP isn't wholly independent.", "caveats": ["The barriers rest on the dipoles of the film's faces, which the potential and the assumed amount of hydrogen set, and the standard errors leave that out. The potential feels no long-range field, and nothing keeps a film unpolarised. So a stack's barriers are for the film's middle, between faces whose own can differ by 2 eV. An insulator that is grown on a sheet may meet it quite differently, and its screening of the sheet's gap isn't included.", "A stack has a gap if r²SCAN gives it over 0.3 eV at its one k-point. The others are averaged in, and the mean is unsound if they are the majority.", "The learned potential treated Tm as Lu. DFT has Tm with its 4f shell in the core, so the edges leave out any 4f levels.", "By our own rule, a cell is partly crystallised if its cations' strongest Bragg peak is over half a perfect crystal's. Glassy ones have 0.15 to 0.4 of it, and some lie between.", "The hybrid's gaps of these glasses can miss those of real films by about 2 eV either way. Silica's is 9.9 eV against a measured 8.9 (Afanas'ev and Stesmans, 2000).", "The quick quench leaves defects in some films, such as molecules of water, or silicon with under four anions."], "this_stack": {"electron_barrier_ev": 2.58, "hole_barrier_ev": 1.278, "r2scan_gap_at_one_k_point_ev": 1.693}, "mean_of_all_stacks": {"electron_barrier_ev": 2.892, "hole_barrier_ev": 0.966, "percent_with_a_gap": 100.0}, "partly_crystallised": false, "strongest_bragg_peak_of_the_cations": 0.256, "closest_pair_across_without_hydrogen": {"atoms": "Se–O", "angstrom": 2.84}, "hydrogens_on_no_anion": 0, "oxygens_with_two_or_more_hydrogens": 0, "quench_ps": 15.0, "structure_from_learned_potential": {"lattice_angstrom": [[11.46, 0.0, 0.0], [-5.73, 9.924, 0.0], [0.0, 0.0, 23.83]], "sites_fractional": [["Mo", 0.1416, 0.6463, 0.0601], ["Se", 0.807, 0.3099, 0.9905], ["Se", 0.8046, 0.3105, 0.1262], ["Mo", 0.3084, 0.9781, 0.0609], ["Se", 0.9758, 0.6465, 0.99], ["Se", 0.9734, 0.6431, 0.129], ["Mo", 0.1412, 0.1433, 0.0615], ["Se", 0.8062, 0.8114, 0.9924], ["Se", 0.8083, 0.8109, 0.1312], ["Mo", 0.3054, 0.4752, 0.0624], ["Se", 0.974, 0.1432, 0.9925], ["Se", 0.976, 0.1468, 0.1313], ["Mo", 0.4744, 0.8108, 0.0623], ["Se", 0.142, 0.478, 0.9913], ["Se", 0.1383, 0.4795, 0.1298], ["Mo", 0.4736, 0.3098, 0.0603], ["Se", 0.1413, 0.9777, 0.9916], ["Se", 0.1407, 0.976, 0.1303], ["Mo", 0.6412, 0.644, 0.0621], ["Se", 0.3056, 0.3101, 0.9915], ["Se", 0.3074, 0.3095, 0.1304], ["Mo", 0.8084, 0.9778, 0.0627], ["Se", 0.4718, 0.6399, 0.9944], ["Se", 0.473, 0.6425, 0.1318], ["Mo", 0.6372, 0.1432, 0.0605], ["Se", 0.311, 0.8122, 0.9912], ["Se", 0.3073, 0.8113, 0.1306], ["Mo", 0.8077, 0.4793, 0.0588], ["Se", 0.4727, 0.1438, 0.9904], ["Se", 0.4732, 0.1447, 0.1305], ["Mo", 0.9742, 0.8109, 0.0607], ["Se", 0.6395, 0.4789, 0.9907], ["Se", 0.6423, 0.4766, 0.1295], ["Mo", 0.9747, 0.3114, 0.0604], ["Se", 0.643, 0.9787, 0.9941], ["Se", 0.6407, 0.9789, 0.1318], ["O", 0.1363, 0.0525, 0.2775], ["O", 0.8713, 0.6426, 0.4376], ["Tm", 0.4408, 0.5001, 0.5216], ["O", 0.9219, 0.4307, 0.4532], ["O", 0.4135, 0.1581, 0.6323], ["Tm", 0.1038, 0.5339, 0.2741], ["O", 0.705, 0.2665, 0.5537], ["Tm", 0.441, 0.7418, 0.4038], ["Tm", 0.6609, 0.8464, 0.5389], ["O", 0.0327, 0.9601, 0.7608], ["O", 0.3946, 0.8888, 0.5698], ["Tm", 0.3945, 0.5184, 0.2932], ["Tm", 0.7525, 0.442, 0.485], ["O", 0.2181, 0.5974, 0.438], ["Tm", 0.2031, 0.7385, 0.7319], ["O", 0.9497, 0.5373, 0.3339], ["Tm", 0.0417, 0.6223, 0.4123], ["O", 0.4481, 0.451, 0.8211], ["O", 0.6149, 0.2478, 0.7152], ["O", 0.1251, 0.6079, 0.5842], ["O", 0.6996, 0.0263, 0.8162], ["O", 0.4179, 0.9266, 0.4409], ["Tm", 0.5464, 0.0934, 0.37], ["Tm", 0.8879, 0.7267, 0.7598], ["O", 0.2615, 0.3886, 0.5692], ["O", 0.6395, 0.2229, 0.4463], ["Tm", 0.0276, 0.8376, 0.299], ["Tm", 0.131, 0.1954, 0.5173], ["Tm", 0.5285, 0.3695, 0.7679], ["O", 0.8815, 0.8629, 0.3545], ["O", 0.6741, 0.2626, 0.3203], ["O", 0.135, 0.7361, 0.2543], ["O", 0.0204, 0.2042, 0.4408], ["O", 0.0662, 0.9953, 0.4696], ["O", 0.7737, 0.7757, 0.8164], ["Tm", 0.4511, 0.3637, 0.4031], ["O", 0.0333, 0.8398, 0.5974], ["O", 0.2713, 0.8948, 0.6728], ["O", 0.4777, 0.6928, 0.7881], ["O", 0.5216, 0.4308, 0.5916], ["O", 0.7377, 0.5157, 0.779], ["O", 0.4252, 0.546, 0.3865], ["Tm", 0.8506, 0.2503, 0.3224], ["O", 0.8946, 0.3904, 0.2461], ["O", 0.4159, 0.0417, 0.288], ["Tm", 0.7071, 0.9109, 0.3182], ["O", 0.6562, 0.8228, 0.4005], ["O", 0.7737, 0.1001, 0.3878], ["Tm", 0.0142, 0.2773, 0.7283], ["O", 0.385, 0.1539, 0.3838], ["O", 0.2972, 0.6421, 0.3195], ["O", 0.1914, 0.3731, 0.677], ["Tm", 0.87, 0.9798, 0.8014], ["O", 0.8785, 0.0681, 0.7172], ["Tm", 0.9616, 0.6353, 0.6208], ["O", 0.2097, 0.42, 0.2436], ["O", 0.1535, 0.1141, 0.6054], ["O", 0.4008, 0.155, 0.8125], ["Tm", 0.3112, 0.8377, 0.3019], ["O", 0.4594, 0.6958, 0.4998], ["Tm", 0.8069, 0.1486, 0.5937], ["Tm", 0.3382, 0.5032, 0.7479], ["Tm", 0.3207, 0.2989, 0.641], ["Tm", 0.8238, 0.4259, 0.7288], ["O", 0.4858, 0.4768, 0.7027], ["O", 0.3447, 0.0862, 0.5137], ["O", 0.9879, 0.2644, 0.5456], ["Tm", 0.9523, 0.7842, 0.5091], ["Tm", 0.2436, 0.9783, 0.438], ["Tm", 0.198, 0.1514, 0.7994], ["Tm", 0.5786, 0.6485, 0.8478], ["O", 0.5607, 0.7293, 0.6142], ["O", 0.6311, 0.0393, 0.6428], ["O", 0.1637, 0.8368, 0.3634], ["O", 0.9941, 0.6296, 0.7185], ["O", 0.1379, 0.785, 0.485], ["O", 0.8273, 0.76, 0.683], ["O", 0.0591, 0.3597, 0.3361], ["Tm", 0.3444, 0.1703, 0.2957], ["O", 0.4945, 0.9512, 0.7365], ["O", 0.5898, 0.4908, 0.4684], ["O", 0.5184, 0.8997, 0.3346], ["O", 0.5996, 0.7091, 0.2777], ["O", 0.8366, 0.6749, 0.2569], ["Tm", 0.8443, 0.2254, 0.4648], ["Tm", 0.7566, 0.4673, 0.2979], ["O", 0.3088, 0.6538, 0.6988], ["Tm", 0.1933, 0.405, 0.4058], ["Tm", 0.7057, 0.6652, 0.4077], ["O", 0.2997, 0.3406, 0.4653], ["O", 0.8585, 0.2858, 0.7717], ["O", 0.7589, 0.4936, 0.6562], ["Tm", 0.1084, 0.421, 0.6047], ["O", 0.1658, 0.3143, 0.7869], ["O", 0.8755, 0.1025, 0.2809], ["O", 0.5386, 0.7919, 0.8888], ["Tm", 0.4017, 0.0773, 0.7155], ["Tm", 0.4643, 0.8555, 0.8172], ["O", 0.8398, 0.977, 0.5931], ["O", 0.4722, 0.374, 0.2557], ["O", 0.7891, 0.8147, 0.486], ["Tm", 0.964, 0.9616, 0.6511], ["Tm", 0.8873, 0.9824, 0.4246], ["O", 0.8382, 0.5897, 0.551], ["Tm", 0.2542, 0.9834, 0.5902], ["Tm", 0.097, 0.2248, 0.2805], ["Tm", 0.6385, 0.6067, 0.6473], ["O", 0.7043, 0.041, 0.5138], ["Tm", 0.2689, 0.7173, 0.5165], ["Tm", 0.6992, 0.1053, 0.7263], ["O", 0.267, 0.8099, 0.8107], ["O", 0.6328, 0.493, 0.3544], ["O", 0.0277, 0.0788, 0.8612], ["Tm", 0.4562, 0.8368, 0.6491], ["Tm", 0.5262, 0.0714, 0.5092], ["O", 0.3208, 0.2118, 0.7259], ["O", 0.2782, 0.3132, 0.3382], ["O", 0.9172, 0.3245, 0.6564], ["Tm", 0.6147, 0.3131, 0.6185], ["H", 0.4858, 0.3781, 0.2157], ["H", 0.8657, 0.3404, 0.2115], ["H", 0.8575, 0.6731, 0.2178], ["H", 0.6671, 0.6865, 0.2653], ["H", 0.0294, 0.1317, 0.8929], ["H", 0.423, 0.1309, 0.8479], ["H", 0.7404, 0.116, 0.8321], ["H", 0.5808, 0.8475, 0.9214]]}, "structure_after_r2scan": {"lattice_angstrom": [[11.46, 0.0, 0.0], [-5.73, 9.924, 0.0], [0.0, 0.0, 23.83]], "sites_fractional": [["Mo", 0.0971, 0.6461, 0.0574], ["Se", 0.7625, 0.3111, 0.987], ["Se", 0.7577, 0.3115, 0.1257], ["Mo", 0.2619, 0.9777, 0.0575], ["Se", 0.9312, 0.6468, 0.9871], ["Se", 0.9291, 0.6434, 0.1262], ["Mo", 0.0953, 0.1443, 0.058], ["Se", 0.7646, 0.8133, 0.9894], ["Se", 0.7623, 0.8123, 0.1279], ["Mo", 0.2607, 0.4763, 0.0593], ["Se", 0.9289, 0.1462, 0.9888], ["Se", 0.9291, 0.1459, 0.1282], ["Mo", 0.4278, 0.8109, 0.058], ["Se", 0.0961, 0.478, 0.9884], ["Se", 0.096, 0.48, 0.1282], ["Mo", 0.4281, 0.3112, 0.0563], ["Se", 0.0953, 0.9782, 0.988], ["Se", 0.0957, 0.9772, 0.1281], ["Mo", 0.5946, 0.6465, 0.0577], ["Se", 0.26, 0.3111, 0.9879], ["Se", 0.2632, 0.3098, 0.1279], ["Mo", 0.7623, 0.9795, 0.0583], ["Se", 0.4235, 0.6413, 0.9897], ["Se", 0.4281, 0.6444, 0.1288], ["Mo", 0.594, 0.1445, 0.0567], ["Se", 0.2629, 0.8118, 0.9874], ["Se", 0.2626, 0.8125, 0.1278], ["Mo", 0.7626, 0.4791, 0.0557], ["Se", 0.4273, 0.1439, 0.9868], ["Se", 0.4284, 0.1454, 0.1269], ["Mo", 0.9298, 0.8119, 0.058], ["Se", 0.5951, 0.4811, 0.9864], ["Se", 0.5967, 0.4794, 0.1251], ["Mo", 0.9283, 0.3127, 0.0582], ["Se", 0.5943, 0.9771, 0.988], ["Se", 0.5946, 0.9792, 0.1277], ["O", 0.1514, 0.0586, 0.2759], ["O", 0.8768, 0.6409, 0.4383], ["Tm", 0.4528, 0.5036, 0.5237], ["O", 0.9282, 0.4307, 0.4531], ["O", 0.4265, 0.1581, 0.6334], ["Tm", 0.1134, 0.5316, 0.2719], ["O", 0.7172, 0.2658, 0.5557], ["Tm", 0.452, 0.7459, 0.4043], ["Tm", 0.6688, 0.8471, 0.5384], ["O", 0.0594, 0.9669, 0.7697], ["O", 0.406, 0.8906, 0.5707], ["Tm", 0.4105, 0.525, 0.2948], ["Tm", 0.7598, 0.4429, 0.4866], ["O", 0.2266, 0.6011, 0.4363], ["Tm", 0.226, 0.7382, 0.7388], ["O", 0.948, 0.5169, 0.3317], ["Tm", 0.0452, 0.6192, 0.4099], ["O", 0.4442, 0.4219, 0.8206], ["O", 0.6285, 0.2451, 0.7173], ["O", 0.1401, 0.6118, 0.5852], ["O", 0.7118, 0.016, 0.822], ["O", 0.4246, 0.9265, 0.4422], ["Tm", 0.557, 0.095, 0.3707], ["Tm", 0.9146, 0.7388, 0.762], ["O", 0.2732, 0.3877, 0.571], ["O", 0.6454, 0.2269, 0.4477], ["Tm", 0.0363, 0.8465, 0.2992], ["Tm", 0.1416, 0.1964, 0.5181], ["Tm", 0.5392, 0.3606, 0.7644], ["O", 0.8944, 0.8729, 0.3538], ["O", 0.6789, 0.2633, 0.319], ["O", 0.14, 0.7329, 0.2536], ["O", 0.0312, 0.2083, 0.4424], ["O", 0.0739, 0.9951, 0.4711], ["O", 0.8093, 0.7862, 0.823], ["Tm", 0.4603, 0.3603, 0.4049], ["O", 0.0425, 0.8385, 0.5988], ["O", 0.2806, 0.8898, 0.6748], ["O", 0.5208, 0.6831, 0.7814], ["O", 0.5373, 0.4328, 0.5927], ["O", 0.7415, 0.5241, 0.7839], ["O", 0.4399, 0.551, 0.388], ["Tm", 0.8656, 0.2671, 0.3261], ["O", 0.9069, 0.3788, 0.2408], ["O", 0.4241, 0.0406, 0.286], ["Tm", 0.7199, 0.9217, 0.3195], ["O", 0.6686, 0.8299, 0.4019], ["O", 0.7812, 0.1062, 0.3884], ["Tm", 0.0231, 0.2767, 0.7305], ["O", 0.3922, 0.1504, 0.3826], ["O", 0.3093, 0.6426, 0.3172], ["O", 0.202, 0.3686, 0.6788], ["Tm", 0.8978, 0.9887, 0.8067], ["O", 0.8915, 0.0658, 0.7209], ["Tm", 0.9769, 0.636, 0.624], ["O", 0.224, 0.4228, 0.2417], ["O", 0.1643, 0.1125, 0.6061], ["O", 0.4175, 0.1456, 0.8105], ["Tm", 0.3176, 0.8373, 0.3022], ["O", 0.4674, 0.6977, 0.4999], ["Tm", 0.8146, 0.1494, 0.5961], ["Tm", 0.3486, 0.4982, 0.7477], ["Tm", 0.3332, 0.2979, 0.641], ["Tm", 0.8379, 0.4279, 0.734], ["O", 0.4964, 0.4707, 0.702], ["O", 0.3499, 0.0837, 0.5143], ["O", 0.9982, 0.2639, 0.5487], ["Tm", 0.9603, 0.782, 0.5103], ["Tm", 0.2495, 0.9774, 0.438], ["Tm", 0.2292, 0.1745, 0.8058], ["Tm", 0.6136, 0.6225, 0.8392], ["O", 0.5688, 0.7246, 0.6134], ["O", 0.6408, 0.0334, 0.648], ["O", 0.1667, 0.8341, 0.3627], ["O", 0.012, 0.6304, 0.7248], ["O", 0.1436, 0.7833, 0.4838], ["O", 0.8448, 0.7649, 0.686], ["O", 0.0779, 0.3661, 0.3361], ["Tm", 0.3617, 0.1765, 0.2937], ["O", 0.4947, 0.9388, 0.7428], ["O", 0.5995, 0.4934, 0.4695], ["O", 0.5268, 0.9012, 0.3357], ["O", 0.613, 0.7166, 0.2782], ["O", 0.8481, 0.6798, 0.2576], ["Tm", 0.8545, 0.2271, 0.4671], ["Tm", 0.7516, 0.4642, 0.2952], ["O", 0.3208, 0.6494, 0.6995], ["Tm", 0.2065, 0.4097, 0.4067], ["Tm", 0.7093, 0.6652, 0.4088], ["O", 0.3108, 0.3429, 0.4665], ["O", 0.8629, 0.2784, 0.7756], ["O", 0.7722, 0.496, 0.6623], ["Tm", 0.1219, 0.4232, 0.6071], ["O", 0.176, 0.3223, 0.7897], ["O", 0.8881, 0.1139, 0.2826], ["O", 0.5689, 0.7553, 0.889], ["Tm", 0.4106, 0.0741, 0.7157], ["Tm", 0.4907, 0.8299, 0.8193], ["O", 0.8468, 0.9759, 0.5941], ["O", 0.503, 0.3839, 0.255], ["O", 0.7977, 0.814, 0.4867], ["Tm", 0.9746, 0.9645, 0.6504], ["Tm", 0.8978, 0.9848, 0.4259], ["O", 0.8487, 0.5877, 0.5547], ["Tm", 0.2632, 0.9819, 0.5916], ["Tm", 0.109, 0.2293, 0.2814], ["Tm", 0.6536, 0.609, 0.6493], ["O", 0.7133, 0.0432, 0.5159], ["Tm", 0.2785, 0.7205, 0.5153], ["Tm", 0.7042, 0.096, 0.7315], ["O", 0.2877, 0.7538, 0.8205], ["O", 0.6388, 0.4935, 0.3547], ["O", 0.0528, 0.108, 0.8665], ["Tm", 0.4643, 0.8323, 0.6487], ["Tm", 0.5332, 0.0729, 0.5101], ["O", 0.3303, 0.2106, 0.7271], ["O", 0.2954, 0.3183, 0.3374], ["O", 0.9289, 0.3318, 0.66], ["Tm", 0.6304, 0.3161, 0.6212], ["H", 0.5069, 0.3883, 0.2145], ["H", 0.8793, 0.3108, 0.2122], ["H", 0.8842, 0.6733, 0.2217], ["H", 0.6822, 0.6972, 0.265], ["H", 0.0612, 0.1908, 0.8807], ["H", 0.4471, 0.1193, 0.8435], ["H", 0.749, 0.1061, 0.8373], ["H", 0.6434, 0.8245, 0.9098]]}, "definitions": "The barrier for holes is the channel's valence edge less the insulator's, and that for electrons is the insulator's conduction edge less the channel's. By our own rule, the glass's valence edge passes over one filled level for every 20 anions, which in oxides usually puts it 0.2 to 0.7 eV under the highest, and with nitrogen can put it further. Its conduction edge passes over up to as many empty levels that are spread over fewer than ten atoms.", "run_times": ["r²SCAN and HSE06 on the channel in our DFT code, 2 runs (3 to 12 atoms): 10 to 58 s each on 16 vCPUs (AMD EPYC).", "melt, quench and vibrations of the glass with PET-MAD, 6 runs (100 atoms): 1,040 to 2,305 s each on 4 vCPUs (AMD EPYC, Intel Xeon).", "r²SCAN relaxation of the glass in our DFT code, 6 runs (100 atoms): 101 to 878 s each on 16 vCPUs (AMD EPYC, Intel Xeon).", "levels of the glass in our DFT code, once with HSE06 and twice with dielectric-dependent PBE0, 6 runs (100 atoms): 205 to 472 s each on 16 vCPUs (AMD EPYC, Intel Xeon).", "melt and quench of the film with PET-MAD, 16 runs (127 atoms): 1,389 to 2,762 s each on 4 vCPUs (AMD EPYC).", "relaxation of the sheet on the film with PET-MAD and D3, 16 runs (163 atoms): 242 to 741 s each on 4 vCPUs (AMD EPYC, Intel Xeon).", "r²SCAN+rVV10 relaxation of the stack in our DFT code, 16 runs (163 atoms): 78 to 341 s each on 16 vCPUs (AMD EPYC, Intel Xeon)."]}